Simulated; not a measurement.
{"series": "Monolayers with Cl on the site of an anion beside Cl on the site of an anion across the layer", "what_changes": "the host", "about": "These values are gathered from the members' own records, and the series may have further members that aren't given here. A pair of members is compared in the methods that have both. The methods disagree on it if two put it in opposite orders, each by more than any stated margin, and it's otherwise too close to tell if one is within that margin. Signs are counted likewise. A percentage is null where the mean size is within the margin. Agreement between methods doesn't show that they're right.", "quantities": [{"quantity": "the neutral defect's formation energy, with every element from its own phase, in eV", "methods_and_checks": ["Plane-wave DFT, of single defects or pairs in free-standing monolayers, in cells of 72 to 252 sites at Γ, with no spin–orbit coupling. Each charge's lowest shape and spin was searched for, and charged cells are corrected to a lone defect. HSE06, r²SCAN+rVV10 and rev-vdW-DF2 are relaxed on their own lattices. The screened hybrid, whose exact exchange follows the sheet's screening, is a single point on HSE06's structure. X_Y is X on a site of Y, v a vacancy, ad an adatom and i an interstitial. The levels missed their lab check, by about 15% of the gap against 12 that were measured on substrates, and ordered those no better than chance. HSE06's type of doping was right in 24 of 26 cases. No formation energy was checked against a measurement."], "members": [{"member": "Cl_S–Cl_S(across) in MoS₂", "HSE06": 2.37, "r²SCAN+rVV10": 1.77, "rev-vdW-DF2": 2.07}, {"member": "Cl_S–Cl_S(across) in WS₂", "HSE06": 3.44, "r²SCAN+rVV10": 2.64, "rev-vdW-DF2": 2.57}, {"member": "Cl_Se–Cl_Se(across) in WSe₂", "HSE06": 2.5, "r²SCAN+rVV10": 1.59, "rev-vdW-DF2": 1.44}, {"member": "Cl_Se–Cl_Se(across) in MoSe₂", "HSE06": 1.7, "r²SCAN+rVV10": 1.04, "rev-vdW-DF2": 1.27}, {"member": "Cl_S–Cl_S(across) in HfS₂", "note": "A carrier spreads over the cell, so this value depends on the cell's size. In r²SCAN+rVV10 it moves by +0.15 eV from Γ to the zone's boundary.", "HSE06": 0.45, "r²SCAN+rVV10": -0.35, "rev-vdW-DF2": -0.59}, {"member": "Cl_Se–Cl_Se(across) in PtSe₂", "note": "The defect overlaps its images, so this value depends on the cell's size. In r²SCAN+rVV10 it moves by +0.15 eV from Γ to the zone's boundary.", "HSE06": 1.05, "r²SCAN+rVV10": 0.48, "rev-vdW-DF2": 0.55}, {"member": "Cl_S–Cl_S(across) in SnS₂", "HSE06": -0.27, "r²SCAN+rVV10": -0.69, "rev-vdW-DF2": -1.1}], "agreement": {"margin": 0.1, "all methods": {"on_each_member's_sign": {"agree": 6, "disagree": 1}, "on_each_pair's_order": {"agree": 20, "disagree": 1}}, "r²SCAN+rVV10 against HSE06": {"on_each_member's_sign": {"agree": 6, "disagree": 1}, "on_each_pair's_order": {"agree": 20, "disagree": 1}, "mean_difference": -0.68, "mean_absolute_difference_as_percent_of_the_mean_size": 40.4, "mean_absolute_difference_in_changes_between_members_as_percent_of_their_mean_size": 12.9}, "rev-vdW-DF2 against HSE06": {"on_each_member's_sign": {"agree": 6, "disagree": 1}, "on_each_pair's_order": {"agree": 20, "disagree": 1}, "mean_difference": -0.719, "mean_absolute_difference_as_percent_of_the_mean_size": 42.7, "mean_absolute_difference_in_changes_between_members_as_percent_of_their_mean_size": 23.4}}}, {"quantity": "the (+1/0) level, in eV above the middle of each method's own gap", "methods_and_checks": ["Plane-wave DFT, of single defects or pairs in free-standing monolayers, in cells of 72 to 252 sites at Γ, with no spin–orbit coupling. Each charge's lowest shape and spin was searched for, and charged cells are corrected to a lone defect. HSE06, r²SCAN+rVV10 and rev-vdW-DF2 are relaxed on their own lattices. The screened hybrid, whose exact exchange follows the sheet's screening, is a single point on HSE06's structure. X_Y is X on a site of Y, v a vacancy, ad an adatom and i an interstitial. The levels missed their lab check, by about 15% of the gap against 12 that were measured on substrates, and ordered those no better than chance. HSE06's type of doping was right in 24 of 26 cases. No formation energy was checked against a measurement."], "members": [{"member": "Cl_S–Cl_S(across) in MoS₂", "note": "HSE06's gap is 2.22 eV.", "HSE06": 0.12, "screened hybrid": 0.16, "r²SCAN+rVV10": 0.11, "rev-vdW-DF2": 0.17}, {"member": "Cl_S–Cl_S(across) in WS₂", "note": "HSE06's gap is 2.36 eV.", "HSE06": 0.14, "screened hybrid": 0.07, "r²SCAN+rVV10": -0.01, "rev-vdW-DF2": -0.21}, {"member": "Cl_Se–Cl_Se(across) in WSe₂", "note": "HSE06's gap is 2.08 eV.", "HSE06": -0.07, "screened hybrid": -0.13, "r²SCAN+rVV10": -0.2, "rev-vdW-DF2": -0.4}, {"member": "Cl_Se–Cl_Se(across) in MoSe₂", "note": "HSE06's gap is 1.98 eV.", "HSE06": 0.02, "screened hybrid": 0.07, "r²SCAN+rVV10": 0.07, "rev-vdW-DF2": 0.13}, {"member": "Cl_S–Cl_S(across) in HfS₂", "note": "HSE06's gap is 2.18 eV. A carrier spreads over the cell, so this is a shallow, band-like level whose depth is mostly set by the cell's size, above all in the screened hybrid. In r²SCAN+rVV10 it moves by +0.06 eV from Γ to the zone's boundary.", "HSE06": 0.79, "screened hybrid": 0.82, "r²SCAN+rVV10": 0.55, "rev-vdW-DF2": 0.37}, {"member": "Cl_Se–Cl_Se(across) in PtSe₂", "note": "HSE06's gap is 1.98 eV.", "HSE06": -0.13, "screened hybrid": -0.08, "r²SCAN+rVV10": -0.08, "rev-vdW-DF2": -0.03}, {"member": "Cl_S–Cl_S(across) in SnS₂", "note": "HSE06's gap is 2.52 eV.", "HSE06": 0.38, "screened hybrid": 0.43, "r²SCAN+rVV10": 0.35, "rev-vdW-DF2": 0.15}], "agreement": {"margin": 0.1, "all methods": {"on_each_member's_sign": {"agree": 3, "disagree": 1, "too_close_to_tell": 3}, "on_each_pair's_order": {"agree": 13, "disagree": 2, "too_close_to_tell": 6}}, "screened hybrid against HSE06": {"on_each_member's_sign": {"agree": 3, "disagree": 0, "too_close_to_tell": 4}, "on_each_pair's_order": {"agree": 16, "disagree": 0, "too_close_to_tell": 5}, "mean_difference": 0.0129, "mean_absolute_difference_as_percent_of_the_mean_size": 21.2, "mean_absolute_difference_in_changes_between_members_as_percent_of_their_mean_size": 15.9}, "r²SCAN+rVV10 against HSE06": {"on_each_member's_sign": {"agree": 3, "disagree": 0, "too_close_to_tell": 4}, "on_each_pair's_order": {"agree": 15, "disagree": 0, "too_close_to_tell": 6}, "mean_difference": -0.0657, "mean_absolute_difference_as_percent_of_the_mean_size": 40.0, "mean_absolute_difference_in_changes_between_members_as_percent_of_their_mean_size": 36.8}, "rev-vdW-DF2 against HSE06": {"on_each_member's_sign": {"agree": 3, "disagree": 1, "too_close_to_tell": 3}, "on_each_pair's_order": {"agree": 13, "disagree": 2, "too_close_to_tell": 6}, "mean_difference": -0.153, "mean_absolute_difference_as_percent_of_the_mean_size": 96.4, "mean_absolute_difference_in_changes_between_members_as_percent_of_their_mean_size": 75.9}}}, {"quantity": "the (0/-1) level, in eV above the middle of each method's own gap", "methods_and_checks": ["Plane-wave DFT, of single defects or pairs in free-standing monolayers, in cells of 72 to 252 sites at Γ, with no spin–orbit coupling. Each charge's lowest shape and spin was searched for, and charged cells are corrected to a lone defect. HSE06, r²SCAN+rVV10 and rev-vdW-DF2 are relaxed on their own lattices. The screened hybrid, whose exact exchange follows the sheet's screening, is a single point on HSE06's structure. X_Y is X on a site of Y, v a vacancy, ad an adatom and i an interstitial. The levels missed their lab check, by about 15% of the gap against 12 that were measured on substrates, and ordered those no better than chance. HSE06's type of doping was right in 24 of 26 cases. No formation energy was checked against a measurement."], "members": [{"member": "Cl_S–Cl_S(across) in MoS₂", "note": "HSE06's gap is 2.22 eV. At the charge -1, r²SCAN+rVV10 has another shape or spin than HSE06, and rev-vdW-DF2 starts from that.", "HSE06": 1.34, "screened hybrid": 1.26, "r²SCAN+rVV10": 1.17, "rev-vdW-DF2": 0.9}, {"member": "Cl_S–Cl_S(across) in WS₂", "note": "HSE06's gap is 2.36 eV. At the charge -1, r²SCAN+rVV10 has another shape or spin than HSE06, and rev-vdW-DF2 starts from that.", "HSE06": 0.9, "screened hybrid": 0.93, "r²SCAN+rVV10": 0.94, "rev-vdW-DF2": 0.91}, {"member": "Cl_Se–Cl_Se(across) in WSe₂", "note": "HSE06's gap is 2.08 eV. At the charge -1, r²SCAN+rVV10 has another shape or spin than HSE06, and rev-vdW-DF2 starts from that.", "HSE06": 0.79, "screened hybrid": 0.81, "r²SCAN+rVV10": 0.79, "rev-vdW-DF2": 0.76}, {"member": "Cl_Se–Cl_Se(across) in MoSe₂", "note": "HSE06's gap is 1.98 eV. In HSE06 and the screened hybrid the perfect sheet's own level for trapped electrons is deeper than this one or within 0.2 eV of it, so in this step the defect holds them little better, if at all. At the charge -1, r²SCAN+rVV10 has another shape or spin than HSE06, and rev-vdW-DF2 starts from that.", "HSE06": 1.07, "screened hybrid": 1.1, "r²SCAN+rVV10": 0.89, "rev-vdW-DF2": 0.59}, {"member": "Cl_S–Cl_S(across) in HfS₂", "note": "No such level was found in or near the gap."}, {"member": "Cl_Se–Cl_Se(across) in PtSe₂", "note": "HSE06's gap is 1.98 eV.", "HSE06": 0.8, "screened hybrid": 0.83, "r²SCAN+rVV10": 0.81, "rev-vdW-DF2": 0.81}, {"member": "Cl_S–Cl_S(across) in SnS₂", "note": "HSE06's gap is 2.52 eV.", "HSE06": 1.16, "screened hybrid": 1.15, "r²SCAN+rVV10": 1.07, "rev-vdW-DF2": 1.01}], "agreement": {"margin": 0.1, "all methods": {"on_each_member's_sign": {"agree": 6, "disagree": 0}, "on_each_pair's_order": {"agree": 5, "disagree": 4, "too_close_to_tell": 6}}, "screened hybrid against HSE06": {"on_each_member's_sign": {"agree": 6, "disagree": 0}, "on_each_pair's_order": {"agree": 12, "disagree": 0, "too_close_to_tell": 3}, "mean_difference": 0.00333, "mean_absolute_difference_as_percent_of_the_mean_size": 3.3, "mean_absolute_difference_in_changes_between_members_as_percent_of_their_mean_size": 17.0}, "r²SCAN+rVV10 against HSE06": {"on_each_member's_sign": {"agree": 6, "disagree": 0}, "on_each_pair's_order": {"agree": 8, "disagree": 0, "too_close_to_tell": 7}, "mean_difference": -0.065, "mean_absolute_difference_as_percent_of_the_mean_size": 8.1, "mean_absolute_difference_in_changes_between_members_as_percent_of_their_mean_size": 43.3}, "rev-vdW-DF2 against HSE06": {"on_each_member's_sign": {"agree": 6, "disagree": 0}, "on_each_pair's_order": {"agree": 5, "disagree": 4, "too_close_to_tell": 6}, "mean_difference": -0.18, "mean_absolute_difference_as_percent_of_the_mean_size": 18.5, "mean_absolute_difference_in_changes_between_members_as_percent_of_their_mean_size": 98.0}}}]}